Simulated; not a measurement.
{"formula": "Li3TaO4", "space_group": "P2/c", "property": "pair of antisites", "of": {"defect": "Li and Ta on each other's sites", "charge": 0}, "method": {"name": "r²SCAN supercell, relaxed in a fixed cell", "program": "dft", "known_error": "It wasn't checked against measurement; in our tests larger cells changed it by up to 0.52 eV, and may change it by more where the two atoms aren't neighbours or leave their sites."}, "notes": ["Two nearby atoms of unlike elements, from among Li and Ta, were exchanged in a supercell of 192 atoms that repeats every 12.0 Å, and all atoms were relaxed in the fixed cell.", "Only the neutral defect was calculated, though in a crystal with a gap a charged one may cost less.", "An element's sites are numbered in the order in which the structure lists them.", "The values leave out spin–orbit coupling.", "The remaining notes are on the crystal's structure and ground state.", "In a wide-gap oxide of Ti, V, Nb, Ta, Mo or W, the gap in r²SCAN is typically 0 to 15% below the measured edge of absorption, by our tests."], "structure": {"cell": {"a": 6.007, "b": 5.983, "c": 12.771, "beta": 103.52}, "sites": [["Li", "2e", 0, 0.109, 0.25], ["Li", "2e", 0, 0.6668, 0.25], ["Li", "2f", 0.5, 0.6199, 0.25], ["Li", "4g", 0.1249, 0.1253, 0.5828], ["Li", "4g", 0.1739, 0.3767, 0.0915], ["Li", "4g", 0.3248, 0.125, 0.9245], ["Ta", "2f", 0.5, 0.0903, 0.25], ["Ta", "4g", 0.3008, 0.3773, 0.4164], ["O", "4g", 0.0928, 0.386, 0.9119], ["O", "4g", 0.0964, 0.1393, 0.4207], ["O", "4g", 0.2595, 0.1136, 0.7451], ["O", "4g", 0.2711, 0.3612, 0.2583], ["O", "4g", 0.4291, 0.3878, 0.5746], ["O", "4g", 0.4352, 0.1413, 0.0919]], "relaxed_in": "r²SCAN", "starting_structure": "a calculated one from the Materials Project"}, "values": {"energy_to_exchange_two_nearby_atoms_eV": 1.7}, "ground_state": {"method": "r²SCAN", "program": "dft", "energy_above_hull_meV_per_atom": 0, "magnetic_order": "none"}, "notes_on_the_results": {"notes": ["The cheapest pair is Li5–Ta2 (2.83 Å), whose exchange takes 1.70 eV.", "The mean distance to the atoms that were nearest to each site goes from 2.14 to 2.02 Å with Ta on Li5's site (6 O, which end at 1.84 to 2.19 Å) and from 1.94 to 2.16 Å with Li on Ta2's site (4 O, which end at 2.06 to 2.25 Å). The distances that shorten by 0.4 Å or more, to under 3.6 Å, are 1 Li–Li from 3.02 to 2.60 Å, 1 Li–O from 2.43 to 2.01 Å, 1 Li–Li from 3.18 to 2.78 Å and 1 Li–Li from 3.33 to 2.81 Å.", "The crystal's gap in r²SCAN is 5.13 eV, and the swap leaves 2.0 electrons in it, about 0.4 eV above the valence band, and 2.0 empty states in it, about 4.5 eV above the valence band, and 2.0 empty states in it, about 4.8 eV above the valence band. Further empty levels lie down to about 0.3 eV under the conduction band, and further filled levels lie up to about 0.3 eV above the valence band.", "A learned potential (PET-OMat) gave DFT its first guesses, and found no other low minimum by pushing the atoms around this pair, leaving aside any in which it goes back. Also relaxed: Li3–Ta1 (2.81 Å), 0.01 eV higher; Li4–Ta2 (2.99 Å), 0.96 eV higher; Li2–Ta2 (3.00 Å), 0.96 eV higher; Li4–Ta1 (3.01 Å), 0.97 eV higher. Further pairs were relaxed only with that potential, which puts Li5–Ta2 (2.92 Å), Li6–Ta1 (2.97 Å), Li1–Ta2 (2.93 Å) and 9 more higher, though it can misrank them."]}, "run_times": {"this_property": ["Choice of a supercell: 2 s on 16 vCPUs (AMD EPYC).", "The learned potential PET-OMat, relaxations of a supercell with an antisite pair (192 atoms, 17 defect positions): 4.7 min on 16 vCPUs (AMD EPYC).", "r²SCAN relaxation in a fixed cell, 6 runs (192 atoms, 5 k-points): from 73 s (5 steps) to 98 s (6 steps) on 16 vCPUs (AMD EPYC), summing to 9.0 min.", "r²SCAN single point, 13 runs: from 12 s (48 atoms, 48 k-points) to 2.1 min (192 atoms, 5 k-points, spin-polarised) on 16 vCPUs, summing to 22 min.", "r²SCAN single point (48 atoms, 20 k-points): 24 s on 4 vCPUs (AMD EPYC).", "Together these used 9.5 vCPU-hours.", "Its runs, timed or not, include those on the perfect crystal."]}}